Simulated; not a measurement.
{"formula": "Mg4AuBi", "space_group": "P4/mmm", "property": "Mössbauer parameters", "of": {"nucleus": "197Au"}, "method": {"name": "r²SCAN", "program": "dft", "known_error": "Those of linear gold(I) were 11 to 38% too small, and those of square-planar gold(III) up to 1.9 mm/s off, most of all where the measured one is near zero."}, "notes": ["Spin–orbit coupling is left out, which can move the gradients at and beside Au and Bi. In our tests it moved some heavy elements' by next to nothing, and Bi's in Bi₂Se₃ by over half.", "The line was fitted to shifts from −1.47 to +2.45 mm/s, so one outside that range may be further off."], "values": {"sites": {"Au": {"isomer_shift_mm_per_s": null, "quadrupole_splitting_mm_per_s": -1.64, "Vzz_1e21_V_per_m2": -15.5, "asymmetry": 0, "Vzz_axis": "along c"}}}, "structure": {"cell": {"a": 4.575, "c": 7.017}, "sites": [["Mg", "4i", 0, 0.5, 0.2207], ["Au", "1a", 0, 0, 0], ["Bi", "1d", 0.5, 0.5, 0.5]], "relaxed_in": "r²SCAN", "starting_structure": "a calculated one from the Alexandria database"}, "ground_state": {"method": "r²SCAN", "program": "dft", "energy_above_hull_meV_per_atom": 19, "magnetic_order": "none"}, "notes_on_the_results": {"notes": ["The parameters are for atoms at rest. Velocities are for the γ ray of 77.3 keV. The splitting has the sign of eQVzz, for the ground level's tabulated quadrupole moment Q of +547 mb (Stone, IAEA, INDC(NDS)-0833, 2021).", "At Au the isomer shift comes out as +5.68 mm/s.", "At Au, a coarser mesh of k-points changes the quadrupole splitting by 0.14 mm/s.", "By Löwdin's projections in the DFT code, Au's d orbitals hold 9.84 electrons, and dxy + dx²−y² − (dxz + dyz)/2 − dz² is 0.00, with z along the axis of Vzz. These counts move charge from anions to cations, so they compare only between sites with like neighbours, and to about 0.03 electron. A positive imbalance makes Vzz more positive, but uneven p orbitals, which aren't counted, often outweigh it.", "The isomer shift is against a source in Pt, from the density at the nucleus by a straight line that is fitted to the measured shifts of 12 sites. It misses those by nearly a fifth of their range, so the shift isn't given as a value."]}, "run_times": {"this_property": ["r²SCAN single point with electric field gradients (6 atoms, 2,592 k-points): 64 s on 4 vCPUs (Intel Xeon).", "r²SCAN single point with electric field gradients on a coarser k-mesh as a check (6 atoms, 1,200 k-points): 13 s on 4 vCPUs (Intel Xeon).", "r²SCAN single point (6 atoms, 640 k-points): 12 s on 4 vCPUs (AMD EPYC).", "Together these used 5.9 vCPU-minutes."]}}